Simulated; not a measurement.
{"formula": "MnIr5Al6", "space_group": "Cmmm", "property": "altermagnetism and spin splitting", "method": {"name": "r²SCAN", "program": "dft", "known_error": "Its classing of a given order agreed with a second analysis for all 137 antiferromagnets in our tests, so it is as sure as the calculated order and structure."}, "notes": ["The values leave out spin–orbit coupling.", "The remaining notes are on the crystal's structure and ground state.", "r²SCAN can give a metal moments that are too large, or that the real one lacks, and can choose the wrong order."], "values": {"is_altermagnet": false, "largest_spin_moment_within_a_sphere_μB": 1.55}, "structure": {"cell": {"a": 4.241, "b": 12.605, "c": 5.941}, "sites": [["Mn", "2a", 0, 0, 0], ["Ir", "2d", 0, 0, 0.5], ["Ir", "4i", 0, 0.3348, 0], ["Ir", "4j", 0, 0.3318, 0.5], ["Al", "4l", 0, 0.5, 0.2468], ["Al", "8n", 0, 0.1639, 0.2447]], "relaxed_in": "r²SCAN", "starting_structure": "a calculated one from the Alexandria database"}, "ground_state": {"method": "r²SCAN", "program": "dft", "energy_above_hull_meV_per_atom": 41, "magnetic_order": "antiferromagnetic"}, "notes_on_the_results": {"notes": ["In the calculated order, spins are parallel out to 4.24 Å, and opposed in all of the Mn–Mn pairs at 5.94 Å and in all at 6.65 Å. The real crystal's pattern can be another.", "It isn't an altermagnet, since a translation takes one spin's atoms to the other's, which makes the two spins' bands the same at every k-point. None of the orders that were searched is one."]}}